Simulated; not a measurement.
{"title": "Oxidant's insertion, on α-cristobalite SiO₂(101) with 4.9 single silanols per nm²: first Si₃H₈ binds at O–H and loses SiH₃ as SiH₄; and in this step O₃ enters the grafted atom's bond to H", "sort": "oxidant's insertion", "process": "Steps of this sort occur in a co-reactant's half-cycle of atomic layer deposition. These molecules and this surface are one of many combinations that were calculated for comparison, and need not be a working process.", "equation": "O–SiH₂(SiH₃)* + O₃ → O–SiH(SiH₃)(OOOH)*", "notation": "A star marks what is bound to the surface. The atoms before a grafted atom count the surface's hydrogens that its ligands have taken, and it may be bonded to more. SiH₃ is silyl.", "surface": "α-cristobalite SiO₂(101) with 4.9 single silanols per nm², carrying the product of O–H* + Si₃H₈ → O–SiH₂(SiH₃)* + SiH₄. Its Si atom is bonded to one O of the face's own", "molecules": ["Si₃H₈, trisilane", "O₃, ozone"], "method": {"slab": "The slab was cut from the bulk crystal, with two sheets of tetrahedra. Its lowest layers are held at the bulk's places, and their cut bonds are capped with H. Its top was annealed with the learned potential PET-MAD-S 1.6, and r²SCAN+rVV10 then chose among several forms. The cell has r²SCAN+rVV10's own lattice constants. For this record DFT relaxed all but the 40 held atoms of the slab's 118 (Si₃₄H₂₀O₆₄), in a periodic cell of 12.86 by 12.86 Å at 99° (1.63 nm²) that is 25 Å high.", "dft": "Plane-wave PAW DFT in our DFT code, with a cutoff of 540 eV (around which the plane waves fade out), the Γ point alone, Gaussian smearing of 0.01 eV and a dipole correction. Each gas is one molecule in a box, at the same cutoff. Structures were converged on r²SCAN+rVV10's own forces, to 0.03 eV/Å unless a doubt says otherwise, by our optimiser, in which a learned potential only chooses the next point. Each energy is then a single point with a search for lower electronic states, magnetic ones included. The values in HSE06-D3(BJ), rev-vdW-DF2 and RPBE are such single points on r²SCAN+rVV10's structures, and not those methods' own minima or saddles. RPBE has no dispersion term, so can put a state that dispersion binds, as it does a large adsorbed molecule, far too high.", "search": "Paths were searched with the potential PET-MAD (PET-MAD-S 1.6, learned from r²SCAN without spin), with D3(BJ) added. From 2 choices of reacting atoms it relaxed 280 poses with the bonds half made, tried to climb from 36 of them to saddles, and drove the bonds from 20 other starts, and found 9 paths, repeats included. A second learned potential made 172 further searches for saddles and relaxed 200 poses of the adsorbed gas. The path that is given began as the second potential's proposal. 8 of the lowest paths were then tried in DFT. The record gives one that runs downhill from the gas if there is one, and otherwise the lowest, preferring those without side reactions. Each saddle has a negative curvature in DFT, and was followed down on both sides. A lower path, or another reaction altogether, may exist. Any barrier between the gas and the path's start wasn't searched for in DFT.", "clusters": "A value “on a cluster” is the slab's in HSE06-D3(BJ), plus the named method's less HSE06-D3(BJ)'s on H6O4Si2, which is cut from each structure around the reacting atoms, with H on its 1 cut bonds. A gas is its own cluster. Those runs are our DFT code's, all-electron and scalar-relativistic, with the functionals in x2c-TZVPPall with added diffuse functions, and with no counterpoise correction. CCSD(T) is on restricted Hartree–Fock orbitals, with a frozen core and frozen natural orbitals, in x2c-TZVPPall, and MP2 adds the step to x2c-QZVPPall with diffuse functions, without extrapolating. Whatever the cluster leaves out, such as most of a molecule's binding by dispersion, stays the hybrid's.", "zero_point_terms": "They are harmonic, from the vibrations of 11 atoms at and around the reacting bonds, with all the others held. Each is for r²SCAN+rVV10's own states, and needn't suit a method whose value is between others."}, "known_errors": ["This sort of step hasn't been checked against measurements. Where 17 of our saddles' energies from the gas were set against experiments, mostly for small molecules on silicon and metals, r²SCAN+rVV10 was off by 0.38 eV on average (70% of their mean size), and too low in 16. On the same structures the error was 0.30 eV (55%) in rev-vdW-DF2, 0.28 eV (51%) in RPBE.", "In 97 random steps of this kind, searched with one potential, a second search with twice the tries found a path more than 0.1 eV lower, or one with no barrier, in 16, where barriers averaged 0.9 eV. Three slower ones hadn't ended, and neither search can find a mechanism that wasn't among its routes.", "On our structures, mostly of non-metals, VASP's single points repeated 133 of r²SCAN+rVV10's barriers to 0.008 eV on average (1% of their mean size), and 159 reaction energies to 0.012 eV (1%). A finer k-mesh moved such values by under 0.01 eV on average (under 1%), and by 0.17 eV at most.", "Energies are electronic ones, extrapolated to no smearing, with no zero-point, thermal or entropy terms and no spin–orbit coupling. They hold for this slab and coverage, and the slab's size wasn't varied for this case."], "doubts": ["Ozone is partly a diradical, which one determinant describes poorly, so its barriers are less sure than the others'."], "reacting_bonds": {"site_and_mechanism": "with an end oxygen going to each atom", "bonds_to_form": ["Si112–O119", "H113–O121"], "bonds_to_break": ["Si112–H113"]}, "outcome": "One saddle was found on the path.", "values": [{"quantity": "barrier", "definition": "The energy of the saddle less that of the adsorbed complex. The path itself starts 0.13 eV above the latter, and no barrier between those two was calculated.", "eV": {"r²SCAN+rVV10": 0.22, "CCSD(T) on a cluster": null, "HSE06-D3(BJ)": 0.33, "rev-vdW-DF2": 0.14, "RPBE": 0.17, "ωB97M-V on a cluster": null}, "agreement": "The slab's 3 methods with dispersion span 0.19 eV, or 86% of r²SCAN+rVV10's value.", "zero_point_term_to_add_eV": {"r²SCAN+rVV10": -0.07}}, {"quantity": "saddle's energy from the gas", "definition": "The energy of the saddle less that of the reactants apart. It's negative where the saddle lies below the gas's level.", "eV": {"r²SCAN+rVV10": -0.18, "CCSD(T) on a cluster": null, "HSE06-D3(BJ)": 0.06, "rev-vdW-DF2": -0.18, "RPBE": 0.24, "ωB97M-V on a cluster": null}, "agreement": "The slab's 3 methods with dispersion disagree on the sign, and span 0.24 eV, or 133% of r²SCAN+rVV10's value. RPBE, without dispersion, has the opposite sign to r²SCAN+rVV10.", "zero_point_term_to_add_eV": {"r²SCAN+rVV10": -0.04}}, {"quantity": "reverse barrier", "definition": "The energy of the saddle less that of the path's end.", "eV": {"r²SCAN+rVV10": 3.56, "CCSD(T) on a cluster": null, "HSE06-D3(BJ)": 3.74, "rev-vdW-DF2": 3.19, "RPBE": 3.04, "ωB97M-V on a cluster": null}, "agreement": "The slab's 3 methods with dispersion span 0.55 eV, or 15% of r²SCAN+rVV10's value.", "zero_point_term_to_add_eV": {"r²SCAN+rVV10": -0.22}}, {"quantity": "largest rise", "definition": "Each method's own largest rise from one state to a later one, between the reactants and the products, among the states that it calculated. In r²SCAN+rVV10 it's from the adsorbed complex to the saddle.", "eV": {"r²SCAN+rVV10": 0.22, "CCSD(T) on a cluster": null, "HSE06-D3(BJ)": 0.33, "rev-vdW-DF2": 0.14, "RPBE": 0.24, "ωB97M-V on a cluster": null}, "agreement": "The slab's 3 methods with dispersion span 0.19 eV, or 86% of r²SCAN+rVV10's value.", "zero_point_term_to_add_eV": {"r²SCAN+rVV10": -0.07}}, {"quantity": "adsorption energy", "definition": "The energy of the adsorbed complex less that of the reactants apart. It's negative where the gas binds, before it reacts. Only places near the reacting sites were searched.", "eV": {"r²SCAN+rVV10": -0.39, "CCSD(T) on a cluster": null, "HSE06-D3(BJ)": -0.28, "rev-vdW-DF2": -0.32, "RPBE": 0.08, "ωB97M-V on a cluster": null}, "agreement": "The slab's 3 methods with dispersion agree on the sign, and span 0.11 eV, or 28% of r²SCAN+rVV10's value. RPBE, without dispersion, has the opposite sign to r²SCAN+rVV10.", "zero_point_term_to_add_eV": {"r²SCAN+rVV10": 0.04}}, {"quantity": "reaction energy", "definition": "The energy of the path's end less that of the reactants apart. It's negative where the step releases energy. The product is the minimum in which this path ends, and may not be the lowest.", "eV": {"r²SCAN+rVV10": -3.73, "CCSD(T) on a cluster": null, "HSE06-D3(BJ)": -3.68, "rev-vdW-DF2": -3.37, "RPBE": -2.79, "ωB97M-V on a cluster": null}, "agreement": "The slab's 3 methods with dispersion agree on the sign, and span 0.36 eV, or 10% of r²SCAN+rVV10's value. RPBE, without dispersion, has the same sign as r²SCAN+rVV10.", "zero_point_term_to_add_eV": {"r²SCAN+rVV10": 0.19}}, {"quantity": "reaction energy to the lowest product found", "definition": "The same equation's energy, to the lowest product of a separate search over sites and conformers, which a learned potential proposed and DFT relaxed. No path to that product was calculated. This case's series take this value. Its route or site, before it relaxed: with an end oxygen going to each atom. In it Si112 is bonded to H113, O105, O119 and Si115; H114 is bonded to O121; O119 is bonded to O120 and Si112; O121 is bonded to H114 and O120.", "eV": {"r²SCAN+rVV10": -3.98, "HSE06-D3(BJ)": -3.93, "rev-vdW-DF2": -3.61, "RPBE": -2.98}, "agreement": "The slab's 3 methods with dispersion agree on the sign, and span 0.37 eV, or 9% of r²SCAN+rVV10's value. RPBE, without dispersion, has the same sign as r²SCAN+rVV10."}], "rate_constants": {"about": "log₁₀ of rates in s⁻¹ over one saddle at one site, by harmonic transition-state theory. Each takes its method's energies, and r²SCAN+rVV10's quantum vibrations of the atoms that the zero-point terms cover, with those under 50 cm⁻¹ raised to that. The spread is that of the methods with dispersion. It isn't the whole error, since tunnelling, other paths, anharmonic motion and the other atoms' entropy are left out. None is given where a barrier is too low for the theory, or from a molecule that the method binds by under 3kT. They haven't been checked against measurements, and aren't rates of growth or etching.", "tables": [{"of": "From the gas over the saddle. It's for a free site and an ideal gas at 1 Torr, and holds while adsorbed molecules mostly desorb again. None is given where they would mostly fill the site.", "rates": [{"celsius": 100, "log10_per_second": {"r²SCAN+rVV10": 4.2, "HSE06-D3(BJ)": 1.0, "rev-vdW-DF2": 4.2, "RPBE": -1.5}, "spread_in_decades": 3.2}, {"celsius": 200, "log10_per_second": {"r²SCAN+rVV10": 3.7, "HSE06-D3(BJ)": 1.2, "rev-vdW-DF2": 3.7, "RPBE": -0.8}, "spread_in_decades": 2.5}, {"celsius": 300, "log10_per_second": {"r²SCAN+rVV10": 3.4, "HSE06-D3(BJ)": 1.4, "rev-vdW-DF2": 3.4, "RPBE": -0.3}, "spread_in_decades": 2.0}, {"celsius": 400, "log10_per_second": {"r²SCAN+rVV10": 3.3, "HSE06-D3(BJ)": 1.5, "rev-vdW-DF2": 3.3, "RPBE": 0.1}, "spread_in_decades": 1.8}]}, {"of": "From the adsorbed complex over the saddle. The molecule can desorb instead, so this doesn't rank gases by how readily they react.", "rates": [{"celsius": 100, "log10_per_second": {"r²SCAN+rVV10": 10.0, "HSE06-D3(BJ)": 8.4, "rev-vdW-DF2": 11.0, "RPBE": null}, "spread_in_decades": 2.6}, {"celsius": 200, "log10_per_second": {"r²SCAN+rVV10": 10.5, "HSE06-D3(BJ)": 9.2, "rev-vdW-DF2": 11.2, "RPBE": null}, "spread_in_decades": 2.0}, {"celsius": 300, "log10_per_second": {"r²SCAN+rVV10": 10.7, "HSE06-D3(BJ)": 9.7, "rev-vdW-DF2": 11.4, "RPBE": null}, "spread_in_decades": 1.7}, {"celsius": 400, "log10_per_second": {"r²SCAN+rVV10": 10.9, "HSE06-D3(BJ)": 10.0, "rev-vdW-DF2": 11.5, "RPBE": null}, "spread_in_decades": 1.5}]}, {"of": "Backwards from the path's end over the saddle.", "rates": [{"celsius": 100, "log10_per_second": {"r²SCAN+rVV10": -31.7, "HSE06-D3(BJ)": -34.1, "rev-vdW-DF2": -26.7, "RPBE": -24.7}, "spread_in_decades": 7.4}, {"celsius": 200, "log10_per_second": {"r²SCAN+rVV10": -22.0, "HSE06-D3(BJ)": -24.0, "rev-vdW-DF2": -18.1, "RPBE": -16.5}, "spread_in_decades": 5.9}, {"celsius": 300, "log10_per_second": {"r²SCAN+rVV10": -15.7, "HSE06-D3(BJ)": -17.3, "rev-vdW-DF2": -12.5, "RPBE": -11.2}, "spread_in_decades": 4.8}, {"celsius": 400, "log10_per_second": {"r²SCAN+rVV10": -11.3, "HSE06-D3(BJ)": -12.7, "rev-vdW-DF2": -8.6, "RPBE": -7.4}, "spread_in_decades": 4.1}]}]}, "notes": ["CCSD(T) on a cluster gave no energy for the arriving gas, the saddle and the adsorbed complex. A closed shell or a doublet on the cluster can't stand for the slab's spin.", "ωB97M-V on a cluster gave no energy for the arriving gas, the saddle and the adsorbed complex. A closed shell or a doublet on the cluster can't stand for the slab's spin."], "states": {"about": "All of these are r²SCAN+rVV10's, unless a key names another method. An atom's number is its place in the cell, and a bonded neighbour is any atom within about 1.3 times the sum of the covalent radii, which at a saddle can be a mere contact. Energies count from the surface before the step, with any arriving gas far away. An imaginary wavenumber is from DFT's curvature along a direction that the optimiser's model gave, so its size is a lower limit. Stiff vibrations are the harmonic ones above 1300 cm⁻¹, of the atoms around the reacting bonds alone. Bader's charges are left out where their basins were doubtful, and on a slab with covalent bonds between like atoms, where their signs can mislead. Löwdin's are on another scale, and are too positive by the electrons that their orbitals miss, as their mean shows. Atoms' moments are Hirshfeld's. A slab's gap and edges are those of the whole thin slab at its k-points, surface states and underside included, so they aren't the material's own. Where a molecule has no bound empty level, its LUMO is a state of its box. The dipole is the whole cell's, and is positive where its positive end is on top.", "in_order": [{"state": "the surface before the step", "is": "a minimum", "lengths_Å": {"Si112–H113": 1.49}, "stiff_vibrations_per_cm": [2195, 2203, 2212, 2219, 2239], "bonded_neighbours_Å": {"Si112": "H114 1.49, H113 1.49, O105 1.65, Si115 2.34", "H113": "Si112 1.49"}, "loewdin_charges_e": {"Si112": 0.84, "H113": -0.1, "mean of all atoms": 0.07}, "gap_eV": {"r²SCAN+rVV10": 5.69, "HSE06-D3(BJ)": 6.37}, "band_edges_from_the_vacuum_eV": {"r²SCAN+rVV10": {"highest_filled": -7.13, "lowest_empty": -1.44}, "HSE06-D3(BJ)": {"highest_filled": -7.64, "lowest_empty": -1.27}}, "dipole_e_Å": 0.05}, {"state": "the arriving gas", "is": "a molecule of O₃", "bonded_neighbours_Å": {"O119": "O120 1.27", "O121": "O120 1.27"}, "bader_charges_e": {"O119": -0.1, "O121": -0.1}, "loewdin_charges_e": {"O119": -0.12, "O121": -0.12, "mean of all atoms": 0.06}, "moments_muB": {"molecule": 0.0, "O119": 0.34, "O121": -0.34}, "homo_lumo_gap_eV": {"r²SCAN+rVV10": 2.37, "HSE06-D3(BJ)": 4.42}}, {"state": "the adsorbed complex", "is": "a minimum off the path, the lowest that was found with the gas whole, which may lie at another site", "energy_eV": -0.39, "lengths_Å": {"O119–H102": 1.95, "O119–Si112": 3.17}, "stiff_vibrations_per_cm": [2192, 2202, 2207, 2218, 2240], "bonded_neighbours_Å": {"H102": "O98 0.97", "Si112": "H113 1.48, H114 1.49, O105 1.65, Si115 2.34", "O119": "O120 1.27"}, "loewdin_charges_e": {"H102": 0.41, "Si112": 0.84, "O119": -0.14, "mean of all atoms": 0.07}, "moments_muB": {"cell": 0.0, "O121": -0.24, "O119": 0.23}, "gap_eV": {"r²SCAN+rVV10": 0.82, "HSE06-D3(BJ)": 2.29}, "dipole_e_Å": 0.1}, {"state": "the path's start", "is": "a minimum", "energy_eV": -0.27, "lengths_Å": {"Si112–O119": 3.41, "H113–O121": 2.25, "Si112–H113": 1.5}}, {"state": "the saddle", "is": "a saddle", "energy_eV": -0.18, "lengths_Å": {"Si112–O119": 3.38, "H113–O121": 1.42, "Si112–H113": 1.61}, "angles_deg": {"H113–Si112–O119": 50, "Si112–H113–O121": 151}, "imaginary_wavenumber_per_cm": 531, "stiff_vibrations_per_cm": [1378, 2215, 2234, 2236, 2246], "bonded_neighbours_Å": {"Si112": "H114 1.48, H113 1.61, O105 1.63, Si115 2.35", "H113": "Si112 1.61", "O119": "O120 1.30", "O121": "O120 1.31"}, "loewdin_charges_e": {"Si112": 0.87, "H113": 0.07, "O119": -0.24, "O121": -0.17, "mean of all atoms": 0.07}, "moments_muB": {"cell": 0.0, "O119": 0.33, "O121": -0.2, "O120": 0.16, "Si112": -0.14}, "gap_eV": {"r²SCAN+rVV10": 1.72, "HSE06-D3(BJ)": 2.72}, "dipole_e_Å": -0.04}, {"state": "the path's end", "is": "a minimum", "energy_eV": -3.73, "lengths_Å": {"Si112–O119": 1.68, "H113–O121": 0.98, "Si112–H113": 3.37}, "stiff_vibrations_per_cm": [1429, 2189, 2215, 2235, 2239, 3608], "bonded_neighbours_Å": {"Si112": "H114 1.48, O105 1.64, O119 1.68, Si115 2.35", "H113": "O121 0.98", "O119": "O120 1.49, Si112 1.68", "O121": "H113 0.98, O120 1.40"}, "loewdin_charges_e": {"Si112": 1.16, "H113": 0.42, "O119": -0.42, "O121": -0.28, "mean of all atoms": 0.07}, "gap_eV": {"r²SCAN+rVV10": 4.88, "HSE06-D3(BJ)": 6.29}, "dipole_e_Å": 0.01}]}, "structures": {"about": "Positions in Å of the reacting groups and the atoms that hold them, with the vacuum along +z. The slab is periodic in its plane, so two bonded atoms may be printed a cell apart. The minima and saddles are r²SCAN+rVV10's.", "the path's start": "O105 4.95 11.67 14.27; Si112 5.87 11.34 15.59; H113 5.11 11.86 16.78; H114 6.00 9.88 15.75; Si115 7.97 12.39 15.58; O119 2.54 11.35 16.31; O120 2.74 12.58 16.02; O121 3.36 13.27 16.87", "the saddle": "O105 4.94 11.62 14.20; Si112 5.80 11.35 15.57; H113 4.88 12.10 16.67; H114 5.81 9.91 15.90; Si115 7.89 12.42 15.66; O119 2.48 11.07 16.18; O120 2.77 12.34 16.16; O121 3.65 12.69 17.07", "the path's end": "O105 4.89 11.76 14.27; Si112 5.18 12.45 15.73; H113 5.46 15.77 15.23; H114 4.92 11.45 16.78; Si115 7.32 13.42 15.80; O119 3.97 13.58 16.06; O120 4.02 14.59 14.97; O121 4.52 15.79 15.50"}, "run_times": ["search for the lowest product with the learned potential PET-MAD and D3(BJ), 2 runs (121 to 123 atoms): 602 to 868 s each on 16 vCPUs (AMD EPYC).", "first guesses at the step's saddles with the learned potential PET-MAD and D3(BJ), 2 runs (121 to 123 atoms): 297 to 510 s each on 16 vCPUs (AMD EPYC, Intel Xeon).", "relaxations with a learned potential, and not DFT, 3 runs (118 to 121 atoms): 35 to 48 s each on one shared H100.", "checks of the proposed structures with the learned potential PET-MAD and D3(BJ), 3 runs (121 to 123 atoms): 38 to 265 s each on 8 vCPUs (AMD EPYC, Intel Xeon).", "r²SCAN+rVV10 relaxation in our DFT code, with the learned potential PET-MAD choosing the steps, 15 runs (112 to 121 atoms): 32 to 898 s each on 16 vCPUs (AMD EPYC, Intel Xeon).", "r²SCAN+rVV10 single point in our DFT code, with a search for lower electronic states, 18 runs (112 to 121 atoms): 43 to 502 s each on 16 vCPUs (AMD EPYC, AMD EPYC 9755, Intel Xeon, Intel Xeon 6975P-C, Intel Xeon Platinum 8488C).", "r²SCAN+rVV10 relaxation of a molecule in our DFT code, with the learned potential PET-MAD choosing the steps, 3 runs (3 to 11 atoms): 18 to 55 s each on 8 vCPUs (AMD EPYC).", "r²SCAN+rVV10 single point of a molecule in our DFT code, with a search for lower electronic states, 3 runs (3 to 11 atoms): 31 to 82 s each on 8 vCPUs (AMD EPYC, AMD EPYC 9755).", "search for the step's paths with the learned potential PET-MAD and D3(BJ) (121 atoms): 8,245 s on 16 vCPUs (AMD EPYC).", "searches for saddles and their ends with a learned potential, and not DFT, 3 runs (121 atoms): 30 to 92 s each on one shared H100.", "turning groups about their bonds, with no energies: 3 s on 4 vCPUs (AMD EPYC).", "r²SCAN+rVV10 search for saddles and their ends in our DFT code, with the learned potential PET-MAD choosing the steps (121 atoms): 11,222 s on 16 vCPUs (Intel Xeon).", "rev-vdW-DF2 single point in our DFT code, with a search for lower electronic states, 2 runs (118 to 121 atoms): 39 to 41 s each on 16 vCPUs (AMD EPYC, Intel Xeon).", "RPBE single point in our DFT code, with a search for lower electronic states, 2 runs (118 to 121 atoms): 30 to 64 s each on 16 vCPUs (Intel Xeon).", "HSE06-D3(BJ) single point in our DFT code, with a search for lower electronic states, 2 runs (118 to 121 atoms): 238 to 285 s each on 16 vCPUs (Intel Xeon).", "ωB97M-V single point in our DFT code, with a search for lower electronic states (121 atoms): 1,615 s on 16 vCPUs (Intel Xeon).", "rev-vdW-DF2 single point of a molecule in our DFT code, with a search for lower electronic states (3 atoms): 19 s on 8 vCPUs (AMD EPYC).", "RPBE single point of a molecule in our DFT code, with a search for lower electronic states (3 atoms): 10 s on 8 vCPUs (AMD EPYC).", "HSE06-D3(BJ) single point of a molecule in our DFT code, with a search for lower electronic states (3 atoms): 12 s on 8 vCPUs (AMD EPYC).", "rev-vdW-DF2 single points on 3 structures in our DFT code, with a search for lower electronic states (121 atoms): 290 s on 16 vCPUs (Intel Xeon).", "RPBE single points on 3 structures in our DFT code, with a search for lower electronic states (121 atoms): 325 s on 16 vCPUs (Intel Xeon).", "HSE06-D3(BJ) single points on 3 structures in our DFT code, with a search for lower electronic states (121 atoms): 824 s on 16 vCPUs (Intel Xeon).", "r²SCAN+rVV10 force constants by finite differences in our DFT code, 4 runs (118 to 121 atoms): 578 to 4,465 s each on 16 vCPUs (AMD EPYC, Intel Xeon, Intel Xeon Platinum 8488C).", "r²SCAN+rVV10 force constants by finite differences in our DFT code (3 atoms): 103 s on 8 vCPUs (AMD EPYC).", "single points of a molecule or a capped cluster in HSE06-D3(BJ), ωB97M-V, r²SCAN+rVV10, in a triple-zeta basis, in our DFT code, 2 runs (9 to 12 atoms): 10 to 14 s each on 8 vCPUs (Intel Xeon).", "CCSD(T) of a molecule or a capped cluster in a triple-zeta basis, with MP2 in a quadruple-zeta one, in our DFT code (9 atoms): 22 s on 8 vCPUs (Intel Xeon).", "CCSD(T) of a molecule or a capped cluster in a triple-zeta basis, with MP2 in a quadruple-zeta one, in our DFT code (12 atoms): 29 s on 16 vCPUs (Intel Xeon 6975P-C)."]}